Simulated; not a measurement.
{"formula": "IrAsSe", "space_group": "P2_13", "property": "spin–orbit splittings at the band edges", "method": {"name": "r²SCAN with spin–orbit coupling", "program": "dft", "known_error": "In our tests on 11 semiconductors with no atom heavier than tellurium, r²SCAN's split-off energies were typically 5% under the measured ones (in Carrier and Wei, arXiv:cond-mat/0403409), while its gaps are usually too narrow, and its spin splittings have had only one test against measurement (Sakano et al., arXiv:1205.3005)."}, "notes": ["The bands, and so the gap, were made self-consistent with spin–orbit coupling, with no atom moved.", "Coordinates of k are in the reciprocal axes of the conventional cell.", "The remaining notes are on the crystal's structure and ground state.", "The gap in r²SCAN is typically 20 to 30% too narrow, by our tests."], "structure": {"cell": {"a": 5.972}, "sites": [["Ir", "4a", 0.005, 0.005, 0.005], ["As", "4a", 0.6193, 0.6193, 0.6193], ["Se", "4a", 0.3831, 0.3831, 0.3831]], "relaxed_in": "r²SCAN", "starting_structure": "a calculated one from the Materials Project"}, "values": {"r²SCAN_gap_without_the_coupling_eV": 1.63, "r²SCAN_gap_with_the_coupling_eV": 1.58, "valence_top_at": "near k = (0.4, 0, 0.38)", "conduction_bottom_at": "Γ", "valence_spin_splitting_meV": 53, "conduction_spin_splitting_meV": 0, "conduction_spin_splitting_coefficient_α_eV_Å": "under 0.05"}, "ground_state": {"method": "r²SCAN", "program": "dft", "energy_above_hull_meV_per_atom": 8, "magnetic_order": "none"}, "notes_on_the_results": {"notes": ["Without the coupling, neither edge is a threefold level that lies clear of the other bands, so no split-off energy is given.", "Spins at the valence edge: the band's two branches lie 53 meV apart. The edge lies 0.161 Å⁻¹ from M, where time reversal makes them meet, and 157 meV higher than the band there. That is more than the splitting, so the edge has been moved by something else, and no linear coefficient describes it.", "Spins at the conduction edge: the band's two branches lie within 1 meV of each other. Near Γ they have no splitting that is linear in k, or one with a coefficient under 0.05 eV Å. The fit gives about 0.015, which is too small to be resolved here.", "The remaining notes are on the crystal's structure and ground state.", "The crystal lies 8 meV per atom above another structure of this formula, one from OQMD in space group Pca2_1."]}, "run_times": {"this_property": ["r²SCAN+SOC single point with band energies (12 atoms, 54 k-points, with a search for the band edges over many further k-points): 70 s on 16 vCPUs (AMD EPYC)."]}}